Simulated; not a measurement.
{"defect": "a vacancy of Ta", "place": "in the electrode's outer plane at interface 1", "stack": "amorphous HfO₂ between TaN(001) electrodes with 4.8 more O per nm²", "series": ["The electrode's outermost Ta site at interface 1, in a stack of amorphous HfO₂ between TaN(001) electrodes with 4.8 more O per nm², by what takes it", "A vacancy of Ta, in a stack of amorphous HfO₂ between TaN(001) electrodes with 4.8 more O per nm², by its depth"], "model": "The clean cell has 313 atoms and an area of 126 Å², with sides of 11.2 and 11.2 Å. It repeats the electrode and the oxide with no vacuum, so it's a shorted capacitor with two interfaces, whose outer planes of metal are 19.8 Å apart. The electrode is 5 atomic planes of stoichiometric rock-salt TaN(001). It has r²SCAN's lattice. The oxide has 6 O atoms beyond its formula for each interface. So thin a glass lies partly in layers along the electrodes. The learned potential PET-MAD melted the oxide and cooled it over 19 ps to its bulk's density, with springs that kept the electrode whole and the layers from mixing. r²SCAN took the lowest of 3 such stacks, tried 14 local disturbances on it (none of the last round lowered it by over 0.06 eV), and relaxed its atoms and period. It is one model, and a real interface has many structures. A barrier comes from a straight line through the oxide's inner potentials, extended towards the metal, though in a glass they can bend. ", "method": "Plane-wave PAW DFT, with waves that fade out about a cutoff of 510 eV and end at 561, a shifted 2×2×1 k-mesh and 0.2 eV of Gaussian smearing, extrapolated to none. The meta-GGA r²SCAN relaxed all the atoms. The screened hybrid HSE06, the meta-GGA LAK and the GGA PBEsol are single points on its structures. Each functional's last run had a search for lower electronic states, and a free spin unless a note says otherwise. A hybrid gives the oxide the widest gap of these, and is the least suited to the metal. The learned potential PET-MAD relaxed 25 starts at this site. r²SCAN relaxed 2 of the resulting forms. Before r²SCAN's lowest form was chosen, another learned potential relaxed 64 distortions of the best so far, which gave no new form to try. The lattice is the clean stack's. Every formation energy includes r²SCAN's step to a 4×4×1 mesh, which is +0.03 eV. The oxide's band edges are its bulk's in the same functional, lined up by the potential at its inner atoms. A glass's lie in the tails of its bands. The cell is neutral, so any charge on the defect comes from the electrodes, whose Fermi level sets it. Every value is for this cell's 8.0 × 10¹³ defects per cm², with no correction to a lone defect. Inside the oxide that density favours smaller charges, lowers a positive defect's levels and raises a negative one's. No value has vibrations or temperature.", "known_errors": "Against 10 measured barriers for electrons, in stacks with stoichiometric interfaces, HSE06 was 1.34 eV off on average (42% of their size), mostly too low. That failed our check, as it did no better between like cases than predicting no change. Against 8 measured barriers for electrons, in stacks with oxidised interfaces, HSE06 was 0.80 eV off on average (25% of their size), mostly too low. That failed our check, as it did no better between like cases than predicting no change. A defect's shift of the barrier had the measured sign in 9 of 9 cases in HSE06, as a median over sites, though 7 of those medians were under 0.1 eV. No formation energy or size of a shift was checked. Where this model's barriers differ from a real gate's, a defect inside the oxide can take another charge there, and its energy differs by about its charge times that. In r²SCAN, doubling the cell's area (at one k-point) lowered the formation energies of charged defects inside the oxide by 0.07 to 0.21 eV in HfO₂ (four cases, averaging 3.5% of their mean size) and by 0.4 to 0.5 eV in SiO₂ (three, 23%). It moved two in amorphous Al₂O₃ by −0.1 and +0.7 eV, the second of which had rebuilt the small cell's glass, and two at an interface by up to 0.06 eV. A harder search, from other random starts, agreed within 0.02 eV in 22 of 23 sampled cases, and lowered one O vacancy in a glass by 1.4 eV (23%). Both used only PET-MAD. Further starts from another learned potential lowered 5 of 50 cases by over 0.1 eV, by a median of 0.4 eV (19%) and up to 4.8, and the method says whether this case had those. No search annealed, so a lower form can still be missed, above all in a glass.", "notes": ["In r²SCAN the bonding also changed over 5 Å from the defect (Hf190–O200, Hf292–O307 and Hf163–O212), which is particular to this model, and the bands' shifts include that dipole. Atoms there moved by up to 0.8 Å, so in another cell the energy could differ by half an eV or more."], "conventions": "A formation energy exchanges atoms with bcc Ta. A solid element has its r²SCAN structure and no spin, and a hybrid's energy for a metal is a doubtful zero. Edges and peaks count from the Fermi level, and the near atoms' places from the defect, with z rising through the oxide from interface 1 to 2. The barrier runs from the Fermi level to the oxide's conduction edge. The bands' shift fades towards a far electrode because the two are shorted. The barrier's shift follows that of the bands back to the nearer interface, and a positive one raises the electrode's effective work function.", "the_site_in_the_clean_stack_in_r²SCAN": [{"atom": "Ta123", "bonds_angstrom": ["O 2.01", "N 2.04", "N 2.09", "N 2.17", "N 2.21", "N 2.51"], "bader_charge": 2.24}], "electron_barrier_of_the_clean_interface_eV": {"HSE06": 1.71, "LAK": 1.32, "r²SCAN": 1.32, "PBEsol": 1.1}, "shift_of_that_barrier_eV": {"HSE06": 0.16, "LAK": 0.16, "r²SCAN": 0.16, "PBEsol": 0.16}, "agreement_of_the_functionals": {"formation_energy": "opposite signs, with a spread of 2.40 eV, or 297% of its mean size", "shift_of_the_barrier": "the same sign in all, with a spread of 0.00 eV, or 0% of its mean size"}, "relaxed_structure": {"r²SCAN": {"bonds_angstrom": {"O254": {"Ta116": 2.02, "Hf223": 2.1, "Hf239": 2.12}, "N112": {"Ta94": 2.08, "Ta116": 2.09, "Ta124": 2.17, "Ta117": 2.17}, "N111": {"Ta93": 2.07, "Ta129": 2.1, "Ta116": 2.11, "Ta130": 2.25}, "N89": {"Ta94": 2.16, "Ta93": 2.2, "Ta100": 2.21, "Ta71": 2.24, "Ta81": 2.3}, "N120": {"Ta100": 2.1, "Ta110": 2.22, "Ta124": 2.23, "Ta128": 2.23, "Hf239": 2.24}, "N105": {"Ta81": 2.03, "Ta130": 2.08, "Ta110": 2.13, "Ta109": 2.21}}, "distances_across_the_vacancy_angstrom": {"O254–N112": {"now": 2.64, "clean": 2.76}, "O254–N120": {"now": 3.16, "clean": 2.79}, "O254–N111": {"now": 2.91, "clean": 2.97}, "N120–N105": {"now": 3.25, "clean": 3.04}, "N89–N105": {"now": 3.25, "clean": 3.06}, "N89–N120": {"now": 3.21, "clean": 3.07}}, "new_bonds_between_host_atoms_angstrom": {"Ta116–O254": 2.02, "N122–Hf189": 2.77, "Hf190–O200": 2.6, "Hf223–O302": 2.33, "Hf292–O307": 2.37}, "broken_bonds_angstrom": {"Ta64–N82": 3.01, "N99–Ta129": 3.07, "N106–Ta116": 3.31, "Ta116–N122": 2.93, "Hf163–O212": 3.44, "O169–Hf239": 3.48}, "largest_move_of_a_host_atom_angstrom": {"within 5 Å": 1.01, "beyond": 0.77}, "near_atoms_angstrom": {"O254": [0.03, 0.42, 1.97], "N112": [-0.7, 2.04, 0.02], "N111": [2.19, 0.02, 0.06], "N89": [-0.1, -0.24, -2.18], "Ta116": [1.17, 1.68, 0.88], "N120": [-2.27, -0.72, 0.13], "N105": [0.38, -2.6, 0.0], "Ta94": [-0.29, 1.91, -2.02], "Ta93": [2.02, 0.32, -1.99], "Hf239": [-1.8, -0.58, 2.32], "N82": [1.6, 2.31, -1.05], "Ta100": [-2.29, -0.48, -1.95], "Ta124": [-2.78, 1.44, 0.08], "Ta81": [0.31, -2.49, -2.03], "Ta130": [2.35, -2.18, 0.51], "Ta110": [-1.74, -2.88, 0.05], "N90": [-2.5, 1.61, -2.19], "Hf223": [0.93, 0.51, 3.86], "Ta129": [4.07, 0.39, 0.91], "Ta117": [-1.02, 4.18, 0.13], "Ta71": [-0.18, -0.27, -4.42], "Ta128": [-4.47, -1.1, 0.2], "Ta109": [0.65, -4.57, 0.98]}}}, "other_minima_without_the_electronic_search": {"r²SCAN": [{"eV_higher": 0.41}]}, "electrons": {"HSE06": {"oxide_edges_nearest_the_defect_in_the_clean_stack_eV": {"valence": -3.84, "conduction": 1.71}, "bader_charges": {"O254": -1.33, "N112": -1.68, "N111": -1.69, "N89": -1.79, "N120": -1.8, "N105": -1.67}, "their_changes_from_the_clean_stack": {"O254": 0.03, "N112": 0.07, "N111": 0.06, "N89": 0.11, "N120": 0.05, "N105": 0.07}, "spin_on_the_near_atoms_muB": 0.0, "shift_of_the_oxide's_bands_eV_by_distance_from_that_interface": {"4 Å": 0.08, "7 Å": 0.15, "10 Å": 0.06, "13 Å": 0.06, "16 Å": 0.03}}, "LAK": {"oxide_edges_nearest_the_defect_in_the_clean_stack_eV": {"valence": -3.26, "conduction": 1.32}, "bader_charges": {"O254": -1.34, "N112": -1.72, "N111": -1.72, "N89": -1.85, "N120": -1.86, "N105": -1.72}, "their_changes_from_the_clean_stack": {"O254": 0.03, "N112": 0.08, "N111": 0.08, "N89": 0.12, "N120": 0.05, "N105": 0.07}, "spin_on_the_near_atoms_muB": 0.0, "shift_of_the_oxide's_bands_eV_by_distance_from_that_interface": {"4 Å": 0.08, "7 Å": 0.14, "10 Å": 0.05, "13 Å": 0.06, "16 Å": 0.03}}, "r²SCAN": {"oxide_edges_nearest_the_defect_in_the_clean_stack_eV": {"valence": -3.12, "conduction": 1.32}, "bader_charges": {"O254": -1.31, "N112": -1.65, "N111": -1.65, "N89": -1.77, "N120": -1.78, "N105": -1.65}, "their_changes_from_the_clean_stack": {"O254": 0.03, "N112": 0.07, "N111": 0.07, "N89": 0.11, "N120": 0.06, "N105": 0.07}, "spin_on_the_near_atoms_muB": 0.0, "shift_of_the_oxide's_bands_eV_by_distance_from_that_interface": {"4 Å": 0.09, "7 Å": 0.15, "10 Å": 0.06, "13 Å": 0.06, "16 Å": 0.03}}, "PBEsol": {"oxide_edges_nearest_the_defect_in_the_clean_stack_eV": {"valence": -2.79, "conduction": 1.1}, "bader_charges": {"O254": -1.25, "N112": -1.56, "N111": -1.56, "N89": -1.67, "N120": -1.68, "N105": -1.56}, "their_changes_from_the_clean_stack": {"O254": 0.03, "N112": 0.06, "N111": 0.06, "N89": 0.1, "N120": 0.06, "N105": 0.07}, "spin_on_the_near_atoms_muB": 0.0, "shift_of_the_oxide's_bands_eV_by_distance_from_that_interface": {"4 Å": 0.09, "7 Å": 0.14, "10 Å": 0.06, "13 Å": 0.06, "16 Å": 0.03}}}, "run_times": ["search of the defect's forms with the learned potential PET-MAD (312 atoms): 522 s on 16 vCPUs (Intel Xeon).", "relaxation with r²SCAN, 3 runs (312 to 313 atoms): 172 to 1,020 s each on 32 vCPUs (AMD EPYC, Intel Xeon).", "single point with r²SCAN, 3 runs (312 to 313 atoms): 462 to 3,579 s each on 32 vCPUs (AMD EPYC, Intel Xeon).", "relaxations with a learned potential, and not DFT (312 atoms): 18 s on one shared H100.", "single point with r²SCAN (312 atoms): 26 s on one H100.", "relaxation with r²SCAN (313 atoms): 42 s on one H100.", "single point with HSE06 (313 atoms): 318 s on one H200.", "single point with HSE06 (312 atoms): 538 s on one H100.", "single point with LAK (313 atoms): 1,444 s on 32 vCPUs (AMD EPYC).", "single point with LAK (312 atoms): 119 s on one H100.", "single point with PBEsol (313 atoms): 758 s on 32 vCPUs (AMD EPYC).", "single point with PBEsol (312 atoms): 61 s on one H100."]}